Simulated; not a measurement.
{"formula": "Hf3Pt4Bi2Sb2", "space_group": "I-42m", "property": "Seebeck coefficient against doping and temperature", "of": {"carriers": "holes"}, "method": {"name": "Boltzmann equation at a constant relaxation time, on r²SCAN's bands with spin–orbit coupling", "program": "The DFT code and BoltzTraP2 26.3.1", "known_error": "In our tests on 18 doped crystals with gaps under 1 eV in r²SCAN, it missed 76 measured coefficients by 24 μV/K in the median, and nine in ten by under 100."}, "notes": ["BoltzTraP2 interpolated the bands from 263 k-points that symmetry leaves distinct, and misses further points near the edges by about 2 meV.", "In an intermetallic compound of a transition metal, HSE06 can make the gap far too wide.", "The undoped values hang on the gap, and the coefficient above all on the assumption that electrons and holes have the same relaxation time. At 300 K they hold only for a perfect crystal, since a real one's defects can outnumber so few carriers. At 300 K the coefficient can be tens of μV/K off, since the sums count no state over 18 kT from the Fermi level.", "Each mass is that of one parabolic band with as many holes and the same conductivity or Seebeck coefficient. Those are of the holes alone, and count the undoped crystal's own among them.", "The values without an axis are for grains of all orientations side by side.", "While one sign of carrier conducts, the coefficient depends on how the relaxation time changes with energy, and not on its length. The second set of values has scattering in proportion to the density of states, which in doped crystals missed measurements by more, nearly always falling short, and sometimes had the wrong sign.", "The highest power factor is sought among the dopings of 10¹⁷ to 10²¹ per cm³ that give the coefficient the carriers' own sign, and leave the Fermi level within 0.5 eV of the gap.", "Doping only moves the Fermi level in the static crystal's bands, which is crude at 10²¹ per cm³. Phonon drag and polarons are left out, and whether the crystal can be so doped or so heated isn't calculated.", "The remaining notes are on the crystal's structure and ground state.", "Without spin–orbit coupling, the gap in r²SCAN of a compound of Pb, Bi or Po can be far wider than the real one, as it is in PbTe and Bi₂Te₃."], "caution": "Some of these results are doubtful; see the notes after them.", "structure": {"cell": {"a": 6.406, "c": 12.699}, "sites": [["Hf", "2a", 0, 0, 0], ["Hf", "4d", 0, 0.5, 0.25], ["Pt", "8i", 0.2323, 0.2323, 0.1354], ["Bi", "4c", 0, 0.5, 0], ["Sb", "4e", 0, 0, 0.2668]], "relaxed_in": "r²SCAN", "starting_structure": "a calculated one from the Open Quantum Materials Database"}, "values": {"net_doping_per_cm3": [1e+18, 1e+19, 1e+20, 1e+21], "seebeck_coefficient_microvolt_per_K": {"300 K": [507, 313, 145, 46], "600 K": [501, 420, 234, 87], "900 K": [-19, 346, 287, 118]}, "seebeck_coefficient_with_scattering_by_density_of_states_microvolt_per_K": {"300 K": [426, 233, 75, 6], "600 K": [114, 330, 153, 28], "900 K": [-282, -20, 199, 53]}, "seebeck_coefficient_by_axis_microvolt_per_K": {"a": {"300 K": [506, 311, 140, 40], "600 K": [491, 412, 225, 77], "900 K": [-39, 329, 276, 107]}, "c": {"300 K": [535, 348, 220, 77], "600 K": [610, 505, 314, 130], "900 K": [176, 470, 357, 163]}}, "conductivity_over_relaxation_time_1e18_per_ohm_m_s": {"300 K": [0.06, 0.59, 5.3, 34], "600 K": [0.054, 0.46, 4.4, 31], "900 K": [0.31, 0.46, 3.6, 27]}, "conductivity_over_relaxation_time_by_axis_1e18_per_ohm_m_s": {"a": {"300 K": [0.085, 0.84, 7.5, 43], "600 K": [0.074, 0.63, 5.9, 38], "900 K": [0.42, 0.6, 4.6, 33]}, "c": {"300 K": [0.0092, 0.09, 0.94, 18], "600 K": [0.014, 0.12, 1.3, 17], "900 K": [0.086, 0.17, 1.5, 16]}}, "undoped_seebeck_coefficient_microvolt_per_K": {"300 K": -190, "600 K": -116, "900 K": -86}, "undoped_seebeck_coefficient_with_scattering_by_density_of_states_microvolt_per_K": {"300 K": -738, "600 K": -421, "900 K": -292}, "undoped_seebeck_coefficient_by_axis_microvolt_per_K": {"a": {"300 K": -181, "600 K": -127, "900 K": -104}, "c": {"300 K": -334, "600 K": 24, "900 K": 96}}, "undoped_conductivity_over_relaxation_time_1e18_per_ohm_m_s": {"300 K": 5.8e-05, "600 K": 0.031, "900 K": 0.32}, "undoped_conductivity_over_relaxation_time_by_axis_1e18_per_ohm_m_s": {"a": {"300 K": 8.2e-05, "600 K": 0.044, "900 K": 0.44}, "c": {"300 K": 1.1e-05, "600 K": 0.0068, "900 K": 0.085}}, "undoped_carriers_of_each_sign_per_cm3": {"300 K": 370000000000000.0, "600 K": 2.4e+17, "900 K": 3e+18}, "fermi_level_below_the_valence_band_top_eV": {"300 K": [-0.08, -0.02, 0.06, 0.22], "600 K": [-0.24, -0.12, 0.01, 0.2], "900 K": [-0.33, -0.24, -0.06, 0.17]}, "conductivity_mass_in_electron_masses": {"300 K": [0.47, 0.48, 0.53, 0.82], "600 K": [0.6, 0.61, 0.64, 0.9], "900 K": [0.76, 0.76, 0.79, 1.0]}, "seebeck_mass_in_electron_masses": {"300 K": [1.1, 1.1, 1.2, 1.6], "600 K": [1.3, 1.3, 1.4, 1.5], "900 K": [1.4, 1.4, 1.4, 1.5]}, "highest_power_factor_over_relaxation_time_1e10_W_per_m_K2_s": {"300 K": 11, "600 K": 29, "900 K": 43}, "doping_at_that_power_factor_per_cm3": {"300 K": 1e+20, "600 K": 3e+20, "900 K": 5e+20}, "seebeck_coefficient_at_that_power_factor_microvolt_per_K": {"300 K": 125, "600 K": 148, "900 K": 165}, "gap_of_these_bands_eV": 0.54}, "ground_state": {"method": "r²SCAN", "program": "dft", "energy_above_hull_meV_per_atom": 21, "magnetic_order": "none"}, "notes_on_the_results": {"notes": ["The undoped crystal's own electrons and holes change the coefficient by 10 μV/K or more up to 10¹⁸ per cm³ at 600 K and up to 10¹⁹ at 900 K, and the second set's often at heavier doping and lower temperature too. Those values, of which some even have their sign reversed, hang on the gap, and on giving electrons and holes the same relaxation time. HSE06 gives these bands a gap of 0.71 eV.", "The bands have a gap of 0.54 eV, against a gap of 0.54 eV without spin–orbit coupling.", "Within 0.3 eV of their top, the valence bands have maxima at the zone-boundary point k = (0.5, 0.5, 0) (2 valleys) and at Γ (one valley, shared by 2 bands, 0.08 eV lower). Here k is in the reciprocal axes of the conventional cell. Valleys with a barrier of under 15 meV between them count as one."]}, "run_times": {"this_property": ["r²SCAN+SOC single point with band energies, 4 runs (11 atoms, 75 k-points): from 25 s (bands at 20 k-points) to 2.5 min (bands at 115 k-points) on 16 vCPUs (Intel Xeon), summing to 5.6 min.", "BoltzTraP2, band interpolation and Boltzmann transport (11 atoms, 22 bands, 263 irreducible k-points): 10 s on 4 vCPUs (AMD EPYC).", "BoltzTraP2, band interpolation and search for valleys (11 atoms, 22 bands, 263 irreducible k-points): 8 s on 4 vCPUs (AMD EPYC).", "Together these used 91 vCPU-minutes."]}}